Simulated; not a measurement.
{"fragment": "I", "formula": "I", "covered_by": "Cl*, 7 in the cell, or 7.5 a nm²", "face": "NiAl(110)", "about": "Part of a network of reactions for the thermal atomic layer deposition of NiAl on itself. The slab was cut from the crystal at rev-vdW-DF2's lattice (a = 2.881 Å), and is 6.2 Å thick, with its lowest 50% of atoms held and Al and Ni outermost. In rev-vdW-DF2 it had the lowest surface energy of 8 endings of 5 low-index faces that aren't polar, each in its smallest cell, at chemical potentials midway between those of the film's equilibria with its two neighbouring solids. In rev-vdW-DF2's tests of this slab with Cl, CO and an adatom, a finer k-mesh than the energies' moved an energy of adsorption by up to 0.02 eV (1.2%), a wider cell (where the site was the same) by 0.01 eV (1.1%), and more held layers by 0.04 eV (2.9%), where the percentages are of those energies' mean size.", "method": "Plane-wave PAW DFT in our DFT code. rev-vdW-DF2 made the structures and vibrations, from starts that learned potentials proposed, and r²SCAN+rVV10, optB88-vdW and RPBE are single points on those structures. optB88-vdW is close kin to rev-vdW-DF2, so their agreement shows little. RPBE has no dispersion, so it binds large fragments too weakly, to the slab and to each other. A star marks what is adsorbed. Energies are electronic, with no zero-point energy unless they say so. PET-MAD ran with D3 dispersion. The slab is Al32Ni32, with its lowest 32 atoms held, in a cell of 0.94 nm² by 22.5 Å, with a dipole correction. Its k-mesh is 2×2 shifted for structures and 3×3 for energies, which are extrapolated from a Gaussian smearing of 0.2 eV. Each energy had a search for lower electronic states. rev-vdW-DF2's also tested for a magnet, and the other methods have spin only where it found one. In a bond or a structure the slab's atoms are marked (s) and the layer's (l), and z is from the slab's highest atom under the layer alone. Atoms count as bonded within 1.22 times the sum of their covalent radii plus 0.1 Å, and hollows of different stacking aren't told apart. Wavenumbers are with the slab held still, so by the reduced mass the stretch of a bond to one of its atoms is too low, by up to about half where that atom is much the lighter. The layer is held still too, so the stretch of a heavy atom's bond to one of its light atoms can be several times too low. The layer's copies are spectators, and whatever the equation names is added to them. Every structure has that same count, which stay whole on the slab but are arranged anew, and its energy is taken against the layer alone, as its own search arranged it, which needn't be the lowest way. What is added can squeeze the spectators into the rest of a small cell, which can cost more than on a wide face at this coverage. Only a metal atom that is added, bare or in a complex, may bond to spectators, and not if one of its ligands is their like. Any other bond to one counts as another species, and so as another step. Whether such a layer would form, or last at a process's temperature, isn't tested here.", "the_layer_alone_in_rev-vdW-DF2": {"copies_by_their_bonds": {"Cl to 2 Al and 1 Ni": 7}}, "known_errors": ["Against 9 binding energies of H, O and small molecules on Ru, Rh and Ir, derived from measurements, the mean absolute error was 0.33 eV (29% of the mean size) in rev-vdW-DF2, 0.49 (43%) in r²SCAN+rVV10, 0.33 (29%) in optB88-vdW and 0.29 (25%) in RPBE. In rev-vdW-DF2, all of them were too strong. RPBE's error is mostly that of NH₃ and two alkanes, which it binds too weakly or not at all. In rev-vdW-DF2, 7 differences between them of over 0.2 eV (0.61 on average) were 25% off, and 100% had the right sign. So rev-vdW-DF2 missed our pass mark (0.2 eV and 25%, with differences under 50% off and 85% right in sign). Trends between faces are barely tested. No measured case had a halogen, a precursor or a large ligand, or was on Mo or a compound.", "That check is of clean faces. Among spectators only two values were checked, water's binding among O on Ru and CO's barrier to burning among O on Rh (with 0.44 of a layer, against the measured 0.5), and the mean absolute error was 0.18 eV (20% of the mean size) in rev-vdW-DF2, 0.33 (37%) in r²SCAN+rVV10, 0.18 (21%) in optB88-vdW and 0.27 (30%) in RPBE. These are too few for a pass.", "A lower arrangement may exist. A fragment that is no step's reactant has seldom had such a start.", "Of 161 random states and tops on covered faces, a search twice as long from another seed found one lower by over 0.1 eV for 29 (18%), by 1.12 eV at most, and only a higher one for 25. It found one for 1 of the 2 that had none.", "In 14 random cases with no spin in the narrower cells, VASP's r²SCAN+rVV10 gave the saddles' heights over their two ends within 0.008 eV of this program's on average (1.0% of their mean size), and 0.04 eV at worst."], "search": "The learned potential PET-MAD relaxed 56 starts, and then 32 changes to the lowest. Another learned potential relaxed the lowest again. DFT relaxed 2 of the proposed structures.", "reaction": "I(g) → I*", "its_energy_eV": {"covered": {"rev-vdW-DF2": -2.73, "r²SCAN+rVV10": -2.87, "optB88-vdW": -2.69, "RPBE": -1.89, "range": "0.98 eV, 39% of their mean size (0.18 eV without RPBE)", "signs": "agree"}, "clean": {"rev-vdW-DF2": -2.74, "r²SCAN+rVV10": -2.9, "optB88-vdW": -2.68, "RPBE": -2.14}}, "rise_from_the_clean_face_eV": {"rev-vdW-DF2": 0.01, "r²SCAN+rVV10": 0.03, "optB88-vdW": -0.02, "RPBE": 0.25, "range": "0.27 eV, of values near zero (0.05 eV without RPBE)", "signs": "too near zero to tell"}, "in_rev-vdW-DF2": {"bonded": "I to 2 Al and 1 Ni", "bonded_on_the_clean_face": "I to 2 Al and 2 Ni", "bonds_to_the_slab_Å": {"I1–Ni(s)": [2.65], "I1–Al(s)": [2.89, 2.89]}, "bader_charge_e": -0.44, "work_function_eV": {"the_layer_alone": 5.04, "with_it": 4.97}, "wavenumbers_cm-1": "64 69 109", "to_the_nearest_spectators_Å": ["I1–Cl(l) 3.62", "I1–Cl(l) 3.62", "I1–Cl(l) 3.73"], "structure_Å": "I1 0.00 0.00 2.18; Al(s) -0.07 1.82 -0.06; Al(s) -1.75 -0.54 -0.06; Ni(s) 0.76 -0.54 -0.30; Cl(l) 3.37 1.25 1.76; Cl(l) -0.05 -3.60 1.76; Cl(l) -0.03 3.71 1.76"}, "run_times": ["a search for a fragment's layers with the learned potential PET-MAD (80 atoms): 1,263 s on 16 vCPUs (AMD EPYC).", "anneals by molecular dynamics, and relaxations with a learned potential, and not DFT (71 atoms): 109 s on one shared H100.", "relaxations with a learned potential, and not DFT, 2 runs (71 to 72 atoms): 1 to 2 s each on one shared H100.", "rev-vdW-DF2 relaxation of a slab in our DFT code, 6 runs (71 to 72 atoms): 36 to 84 s each on 16 vCPUs (AMD EPYC).", "rev-vdW-DF2 single point on a slab in our DFT code, with a search for lower electronic states, 3 runs (71 to 72 atoms): 35 to 327 s each on 16 vCPUs (AMD EPYC, Intel Xeon).", "a search for a fragment's poses with the learned potential PET-MAD (65 atoms): 44 s on 16 vCPUs (AMD EPYC).", "a search for a fragment's poses among spectators with the learned potential PET-MAD (72 atoms): 186 s on 16 vCPUs (Intel Xeon).", "r²SCAN+rVV10 single point on a slab in our DFT code, with a search for lower electronic states, 2 runs (71 to 72 atoms): 96 to 128 s each on 16 vCPUs (AMD EPYC).", "optB88-vdW single point on a slab in our DFT code, with a search for lower electronic states, 2 runs (71 to 72 atoms): 33 to 48 s each on 16 vCPUs (AMD EPYC, Intel Xeon).", "RPBE single point on a slab in our DFT code, with a search for lower electronic states, 2 runs (71 to 72 atoms): 22 to 26 s each on 16 vCPUs (AMD EPYC).", "rev-vdW-DF2 force constants of an adsorbate by finite differences in our DFT code (72 atoms): 48 s on 16 vCPUs (AMD EPYC)."]}